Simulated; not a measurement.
{"formula": "TiRuOsGe", "space_group": "F-43m", "property": "Bader charges", "method": {"name": "r²SCAN, with Bader's analysis of the density", "program": "our DFT code", "known_error": "In our tests on over 100 crystals, our DFT code's and VASP's mean charges of an element differed by 0.01 e in the median, and by about 0.3 e at most, in perchlorates, where our DFT code's match a calculation with all the electrons."}, "notes": ["A Bader charge is not an oxidation state: in a salt it's usually smaller, and in an alloy it also counts how the atoms share the space.", "Our own script averages the atoms' charges, and gives any maximum of the density on a bond between two like atoms of a non-metal or metalloid to those atoms.", "The values leave out spin–orbit coupling.", "The remaining notes are on the crystal's structure and ground state.", "In an intermetallic compound, boride, carbide or silicide of a transition metal, the gap in r²SCAN can be too wide as well as too narrow."], "values": {"mean_charges_e": {"Ti": 1.48, "Ru": -0.63, "Os": -1.11, "Ge": 0.26}, "mean_basin_volumes_Å3": {"Ti": 8.5, "Ru": 16.1, "Os": 18.6, "Ge": 12.5}}, "structure": {"cell": {"a": 6.063}, "sites": [["Ti", "4a", 0, 0, 0], ["Ru", "4c", 0.25, 0.25, 0.25], ["Os", "4d", 0.75, 0.75, 0.75], ["Ge", "4b", 0.5, 0.5, 0.5]], "relaxed_in": "r²SCAN", "starting_structure": "a calculated one from the Alexandria database"}, "ground_state": {"method": "r²SCAN", "program": "our DFT code", "energy_above_hull_meV_per_atom": 0, "magnetic_order": "none"}, "run_times": {"this_property": ["Our DFT code, r²SCAN single point with Bader charges (4 atoms, 16×16×16 k-mesh): 27 s on 4 vCPUs (Intel Xeon)."]}}